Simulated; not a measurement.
{"formula": "WMoSe4", "space_group": "P-6m2", "property": "point defect", "of": {"defect": "F on Se's site", "site": ["Se", "2g", 0, 0, 0.3736]}, "method": {"name": "r²SCAN+rVV10 supercell at one k-point, searched from several starting structures in PBEsol, corrected for its size, and set against HSE06's band edges", "program": "VASP 6.6.1, with our DFT code for the band edges and the permittivity, and pydefect 0.10.1 for the correction", "known_error": "Twenty donors' levels were 0.15 eV from measured ones on average, but the seven deeper than 0.1 eV were 0.4 off and the worst 1.4; formation energies were 0.5 eV off for Schottky and Frenkel pairs, nearly all in halides, and a like calculation of neutral oxygen vacancies was 0.8 eV off."}, "notes": ["F₂ is taken as no richer than at 1000 K and 1 bar, and all else is at 0 K."], "caution": "Some of these results are doubtful; see the notes after them.", "values": {"host_band_gap_eV": 1.42, "stable_charges": [1, 0, -1], "transition_levels": [{"charges": "+1/0", "above_valence_band_eV": 0.58, "below_conduction_band_eV": 0.84}, {"charges": "0/-1", "above_valence_band_eV": 1.4, "below_conduction_band_eV": 0.02}], "formation_energy_with_fermi_level_at_valence_band_top_eV": {"+1": 1.09, "0": 1.67, "-1": 3.07}, "formation_energy_with_fermi_level_in_mid_gap_eV": 1.67, "growth_for_these_energies": {"favours_the_defect": "most", "chemical_potentials_from_elements_at_0_K_eV": {"F": -3.39, "Se": -0.93}, "in_equilibrium_with": ["elemental W", "solid MoSe₂ from the Materials Project", "solid WF₆ from the Materials Project"]}, "unpaired_electrons": {"+1": 0, "0": 1, "-1": 0}, "capture_of_a_carrier": {"charge_before": 1, "captures": "electron", "zero_phonon_line_eV": 0.84, "relaxation_energy_eV": 0.29, "mean_phonon_energy_meV": 24, "huang_rhys_factor": 12.1, "classical_barrier_to_nonradiative_capture_eV": 0.26, "emission_peak_if_radiative_eV": 0.55, "emission_width_at_300_K_eV": 0.3}}, "structure": {"cell": {"a": 3.302, "c": 13.122}, "sites": [["W", "1a", 0, 0, 0], ["Mo", "1d", "1/3", "2/3", 0.5], ["Se", "2g", 0, 0, 0.3736], ["Se", "2h", "1/3", "2/3", 0.1269]], "relaxed_in": "r²SCAN+rVV10", "starting_structure": "a calculated one from the Alexandria database"}, "ground_state": {"method": "r²SCAN+rVV10", "program": "our DFT code", "energy_above_hull_meV_per_atom": 1, "magnetic_order": "none"}, "notes_on_the_results": {"notes": ["Charges from +1 to −1 were calculated, in a supercell of 54 atoms whose images lie 9.9 Å apart. There, at one mean-value k-point, away from Γ, VASP relaxed ten defect structures with PBEsol, and then, with r²SCAN+rVV10, the best at each charge that the defect held. A relaxation stops, often at its first step in the second functional, once it is predicted to gain under 4 meV more in the first or 8 meV in the second, and that gain is counted. One that runs out of steps may have up to 50 meV left. The size correction (after Kumagai and Oba) uses a static permittivity of 6.6 to 15.5 by axis. Of two sites it is on the one that is lowest at a charge of +1, by 0.09 eV in PBEsol. Its other charges were started only there, and on another site its levels may differ.", "Aligned by the mean electrostatic potential, HSE06's valence-band top lies 0.20 eV below r²SCAN+rVV10's, and its conduction-band bottom 0.20 eV above r²SCAN+rVV10's, whose gap is 1.02 eV with the supercell's settings. These values leave out spin–orbit coupling, which narrows the ground state's gap by 0.06 eV. Unless it is said below, a deep level stays put while those edges move, so its depth changes by that edge's shift.", "At a charge of +1, it has 3 Mo at 2.22 Å, where Se had 3 Mo at 2.53 Å, and lies 0.5 Å off the site. At a charge of 0, with one unpaired electron and 76% of the atoms' spin on one Mo, it has 2 Mo at 2.16 Å, where Se had 3 Mo at 2.53 Å (of which 1 Mo is now 2.73 Å away), and lies 0.5 Å off the site. At a charge of −1, it has 2 Mo at 2.16 Å, where Se had 3 Mo at 2.53 Å (of which 1 Mo is now 2.98 Å away), and lies 0.5 Å off the site.", "These energies put the crystal 1 meV per atom above its competing phases of other formulas, which is within the functional's error, so it is taken as level with them, which narrows the chemical potentials' range or fixes them.", "At a charge of +1 the defect can capture an electron from the conduction-band bottom, which frees 0.84 eV. The atoms then move, by 2.8 amu^½ Å in mass-weighted distance, and give 0.29 eV to phonons, so the emission peaks at 0.55 eV. By the forces that set off that motion, the phonons' mean energy is 24 meV, and so the Huang–Rhys factor is 12. That makes the band 0.20 eV wide at half its height in the cold, and 0.30 eV at 300 K. The two states' parabolas cross 0.26 eV up, which is the classical barrier to capture without light. Any error in HSE06's gap passes into these energies. Stiff modes rule the phonons' mean energy, so the Huang–Rhys factor is a lower bound. In our tests in GaN, this method's emission peaks were 0.15 to 0.9 eV too low.", "The level (0/−1) lies inside r²SCAN's own conduction band, and would leave the gap if it moved with that edge to HSE06's. The level (0/−1) lies so near the conduction-band bottom that the charge −1 may not be stable. Only the nearest neighbours are listed, so longer bonds may be left out.", "The remaining notes are on the crystal's structure and ground state.", "At its size, the gap in r²SCAN+rVV10 is typically 20 to 40% too narrow, by our tests, and can be under half the real one."]}, "run_times": {"this_property": ["Our DFT code, r²SCAN single point, 2 runs (6 atoms): 7 s (98 k-points) and 10 s (363 k-points) on 4 vCPUs (AMD EPYC).", "Our DFT code, r²SCAN single point with band energies, 3 runs (6 atoms): from 7 s (98 k-points, bands at 70 k-points) to 16 s (98 k-points, bands at 18 k-points) on 4 vCPUs, summing to 30 s.", "Our DFT code, HSE06 single point with band energies (6 atoms, 128 k-points, bands at 2 k-points): 35 s on 16 vCPUs (AMD EPYC).", "Our DFT code, r²SCAN DFPT Γ-point phonons, permittivity and Born charges with their ground state (6 atoms, 300 k-points, further k-points of its own for the field's response): 34 s on 16 vCPUs (AMD EPYC).", "pydefect, finite-size charge corrections, 10 runs: 2 to 3 s each on 4 vCPUs (AMD EPYC), summing to 25 s.", "Its runs, timed or not, include those on the perfect crystal, and any on an element, but not those behind its hull of competing phases."]}}